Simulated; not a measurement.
{"formula": "Ca4IrSn8", "space_group": "Pmm2", "property": "optical response and colour of a metal", "method": {"name": "r²SCAN", "program": "dft", "known_error": "In our tests on 21 metals, its reflectance near 633 nm missed the measured one by 4 percentage points in the median, but by 19 to 28 in copper, TiN and AuAl₂, and in an earlier test by 38 in VN."}, "notes": ["The spectrum is that of independent particles, without local fields or spin–orbit coupling. The free electrons' damping isn't calculated, but taken as 0.1 eV. The transitions between bands are smeared by 0.1 eV, and their lifetimes, which would smooth peaks and dips, are left out.", "A reflectance is a flat surface's at normal incidence, and the colour is that of its mirror reflection in daylight. They and ε are means over polarisations. The film is free-standing and has that mean ε, and the sunlight is AM1.5G. The sphere is far smaller than the wavelength, and a value for a range is a mean over photon energy.", "The lowest plasmon is taken as the first energy at which ε₁ rises through zero with an ε₂ under 2, or under 5 if that zero is sharp. The strongest peak of energy loss can lie far higher. Over 8 eV ε₁ often grazes zero, so the plasmon can be many eV wide, and another zero could have counted. Its energy hasn't been tested against measurement."], "values": {"unscreened_plasma_energy_of_free_electrons_eV": 3.58, "least_unscreened_plasma_energy_over_polarisations_eV": 2.08, "polarisation_of_plasmon_and_onset": "along a", "lowest_plasmon_eV": 12.89, "interband_onset_eV": null, "reflectance_percent": {"450 nm": 53, "550 nm": 60, "633 nm": 67, "650 nm": 68}, "permittivity_at_633_nm": {"ε1": -12, "ε2": 15}, "interband_ε2": {"0.5 eV": 108, "0.75 eV": 69, "1 eV": 50, "1.25 eV": 38, "1.5 eV": 26, "2 eV": 15, "3 eV": 9.4, "5 eV": 5.6}, "plasmonic_quality_−ε1/ε2_at_633_nm": 0.81, "colour_CIELAB": {"L*": 83, "a*": 1, "b*": 8, "C*": 8}, "sunlight_absorbed_by_an_opaque_piece_percent": 33, "daylight_through_a_10_nm_film_percent": 31, "width_of_hyperbolic_range_eV": 0.0, "absorption_of_a_small_sphere_in_water_um2_per_um3": {"400 to 700 nm": 21, "700 to 1350 nm": 4.1}, "mean_interband_ε2_from_800_to_2500_nm": 54}, "structure": {"cell": {"a": 4.533, "b": 4.69, "c": 16.354}, "sites": [["Ca", "1a", 0, 0, 0], ["Ca", "1b", 0, 0.5, 0.481], ["Ca", "1c", 0.5, 0, 0.1758], ["Ca", "1d", 0.5, 0.5, 0.6952], ["Ir", "1a", 0, 0, 0.7887], ["Sn", "1a", 0, 0, 0.3334], ["Sn", "1a", 0, 0, 0.631], ["Sn", "1b", 0, 0.5, 0.1533], ["Sn", "1b", 0, 0.5, 0.8623], ["Sn", "1c", 0.5, 0, 0.518], ["Sn", "1c", 0.5, 0, 0.8626], ["Sn", "1d", 0.5, 0.5, 0.0159], ["Sn", "1d", 0.5, 0.5, 0.3166]], "relaxed_in": "r²SCAN", "starting_structure": "a calculated one from the Alexandria database"}, "ground_state": {"method": "r²SCAN", "program": "dft", "energy_above_hull_meV_per_atom": 115, "magnetic_order": "none"}, "notes_on_the_results": {"notes": ["The free electrons' plasma energy is 3.58 eV (4.4 along a, 3.8 along b and 2.1 along c). The plasmon is given for light polarised along a, where the crystal conducts best. With the transitions between bands, the lowest plasmon lies at 12.89 eV, where that polarisation's ε₁ rises through zero and ε₂, with the free electrons' part, is 0.36.", "For light polarised along a, the ε₂ of the transitions between bands is already over 1 at 0.3 eV, the lowest energy that is looked at, so no onset is given. A clear window, in which it stays under 1 just above the plasmon, is looked for only where the plasmon lies under 5 eV.", "At 633 nm, by axis, ε is −11 + 14i along a, −6.3 + 12i along b and −20 + 20i along c. Depending on the polarisation, it reflects 67% along a, 58% along b and 76% along c, a contrast of 17 points by the unrounded values.", "The absorption of a small sphere of it in water has no strong, clear peak between 0.5 and 5 eV, but rises to 97 μm² per μm³ by 5 eV. The sphere's plasmon needs ε₁ near −3.5 and a small ε₂.", "From 2.77 eV to 3.32 eV, ε₁ is negative for one polarisation and positive for another, and that is the widest of several such stretches. But to count as hyperbolic it has to be larger in size than ε₂ in both, and no such range is 0.05 eV wide. Within that stretch it comes nearest at 3.00 eV, where ε is −3.8 + 10i along a, 1.3 + 10i along b and −5.4 + 8.2i along c."]}, "run_times": {"this_property": ["r²SCAN single point with independent-particle optics (13 atoms, 168 k-points, 84-point k-mesh for the optics, 209 bands, k·p interpolation between the k-points): 6.2 min on 4 vCPUs (Intel Xeon)."]}}